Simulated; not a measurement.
{"formula": "Cr", "space_group": "Im-3m", "property": "sound speeds, the Debye temperature, and rough estimates of the thermal conductivity", "method": {"name": "Christoffel's equation for sound, starting from the crystal as relaxed in optB88-vdW", "program": "VASP 6.6.1", "run_in": "optB88-vdW", "by_quantity": ["Debye temperature, longitudinal speed of sound, transverse speed of sound: optB88-vdW, from the elastic constants"], "in_general": "The elastic constants, from strained cells in the ground state's own method, give the speeds and the Debye temperature. Cahill's model gives the conductivity of a glass, and Slack's formula a rough one for the crystal, with no scattering calculated and the anharmonicity guessed from Poisson's ratio. In our test on 51 measured crystals, with r²SCAN's elastic constants, Slack's was typically off by a factor of 2.6, either way. The ground state's own program gives the stresses. Our own scripts fit the elastic constants to them, and apply the published formulas."}, "values": {"longitudinal_sound_speed_of_a_polycrystal_in_km/s": 7.0, "shear_sound_speed_of_a_polycrystal_in_km/s": 4.09, "Debye_mean_of_the_sound_speeds_in_km/s": 4.48, "highest_sound_speed_in_any_direction_in_km/s": 7.8, "lowest_sound_speed_in_any_direction_in_km/s": 3.53, "acoustic_impedance_of_a_polycrystal_in_MRayl": 51.9, "Debye_temperature_from_the_elastic_constants_in_K": 588, "least_lattice_thermal_conductivity_at_300_K_by_Cahill's_model_in_W/(m_K)": 1.31, "lattice_thermal_conductivity_at_300_K_by_Slack's_formula_in_W/(m_K)": null}, "structure": {"cell": {"a": 2.856}, "sites": [["Cr", "2a", 0, 0, 0]], "relaxed_in": "optB88-vdW", "starting_structure": "a measured one from the Crystallography Open Database"}, "notes_on_the_results": {"notes": ["Sound, from the elastic constants by VASP's optB88-vdW: in a polycrystal 7.00 km/s lengthwise and 4.09 in shear, from a bulk modulus of 199 GPa, a shear modulus of 124 GPa and a density of 7.41 g/cm³. Its acoustic impedance is 51.9 MRayl.", "The three waves' speeds in km/s are 7.80, 3.53 and 3.53 along a. Over all directions they range from 3.53 to 7.80.", "Debye temperature: 588 K, from a mean speed of 4.48 km/s, which is over the single crystal's directions and weights the slowest waves most.", "Cahill's model gives 1.31 W/(m K) at 300 K for the conductivity that its lattice would have as a glass, which is roughly the least that it could have.", "In optB88-vdW it is a metal, whose electrons carry and scatter heat, so Slack's estimate is left out."]}, "run_times": {"this_calculation": ["The learned potential PET-OMat, finite-difference Hessian to precondition DFT's relaxation, 3 runs (2 atoms): 1 s each on 4 vCPUs (AMD EPYC), summing to 3 s.", "VASP, optB88-vdW relaxation in a fixed cell for the elastic constants, 3 runs (2 atoms, 29×29×29 k-mesh, spin-polarised, 1 step): 1.9 to 14 min each on 16 vCPUs (AMD EPYC), summing to 28 min.", "Together these used 7.4 vCPU-hours."]}}